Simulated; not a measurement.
{"formula": "GaSBr", "space_group": "Pca2_1", "property": "effective masses", "method": {"name": "r²SCAN+rVV10 without spin–orbit coupling or phonons, as the bare bands' conductivity masses, averaged over each edge's carriers at 300 K", "program": "The DFT code and BoltzTraP2 26.3.1", "known_error": "In our tests against HSE06 with spin–orbit coupling, r²SCAN's mean masses were 8% off for the electrons of 12 semiconductors and 13% off for the holes of nine, which were mostly too light."}, "notes": ["The layers lie in the ac plane.", "A carrier's mass is the harmonic mean over directions.", "The distance to the next band is the least at one k-point, among the states within 0.1 eV of the edge.", "Coordinates of k are in the reciprocal axes of the conventional cell.", "The remaining notes are on the crystal's structure and ground state.", "The gap in r²SCAN+rVV10 is typically 20 to 30% too narrow, by our tests."], "caution": "Some of these results are doubtful; see the notes after them.", "structure": {"cell": {"a": 6.395, "b": 8.06, "c": 6.055}, "sites": [["Ga", "4a", 0.0835, 0.1201, 0], ["S", "4a", 0.0728, 0.1215, 0.3828], ["Br", "4a", 0.06, 0.6388, 0.3763]], "relaxed_in": "r²SCAN+rVV10", "starting_structure": "a calculated one, made by putting other elements into a structure from the Materials Project or the Crystallography Open Database and relaxing it with the learned potential PET-OMat"}, "values": {"electron_mass_mₑ": 0.45, "electron_masses_by_direction_mₑ": {"along c": 0.34, "along a": 0.54, "along b": 0.55}, "electron_mass_within_layers_mₑ": 0.42, "electron_density_of_states_mass_mₑ": 0.44, "effective_density_of_conduction_states_at_300_K_per_cm3": 7.2e+18, "conduction_bottom_at": "Γ", "distance_to_the_next_conduction_band_eV": 0.41, "hole_mass_mₑ": 2.4, "hole_masses_by_direction_mₑ": {"along c": 1.2, "along a": 3.4, "along b": 10}, "hole_mass_within_layers_mₑ": 1.8, "hole_density_of_states_mass_mₑ": 4.2, "effective_density_of_valence_states_at_300_K_per_cm3": 2.2e+20, "valence_top_at": "Γ", "distance_to_the_next_valence_band_eV": 0.01}, "ground_state": {"method": "r²SCAN+rVV10", "program": "dft", "energy_above_hull_meV_per_atom": 0, "magnetic_order": "none"}, "notes_on_the_results": {"notes": ["With spin–orbit coupling the valence top is at a point near k = (0.23, 0.5, 0), so the holes' masses may differ from these.", "The remaining notes are on the crystal's structure and ground state.", "The crystal's relaxation moved far from the starting structure."]}, "run_times": {"this_property": ["r²SCAN+rVV10 single point with band energies, 6 runs (12 atoms, 36 k-points): from 10 s (bands at 122 k-points) to 28 s (bands at 219 k-points) on 16 vCPUs, summing to 2.0 min.", "BoltzTraP2, band interpolation and Boltzmann transport (12 atoms, 8 bands, 602 irreducible k-points): 16 s on 4 vCPUs (AMD EPYC).", "Together these used 33 vCPU-minutes."]}}